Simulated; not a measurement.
{"formula": "Mg4Au3As", "space_group": "R-3m", "property": "plasma frequency and Fermi velocity", "method": {"name": "r²SCAN", "program": "The DFT code and BoltzTraP2 26.3.1", "known_error": "In our tests on 28 metals, its plasma frequencies missed the measured ones by 13% in the median and were mostly too high, most of all in the magnets Fe and FeSn, at 1.7 and 2.6 times the measured."}, "notes": ["BoltzTraP2 interpolated the bands from 396 irreducible k-points. The sums over the Fermi surface are at 300 K, without spin–orbit coupling. The plasma frequency is Drude's, unscreened. All electrons are taken to have one mean free path λ, which isn't calculated. Correlations that make electrons heavier are left out."], "values": {"plasma_frequency_eV": 6.19, "rms_fermi_velocity_1e5_m_per_s": 9.72, "resistivity_times_mean_free_path_1e-16_ohm_m2": 12.9, "lowest_plasma_frequency_eV": 6.1, "highest_plasma_frequency_eV": 6.24, "resistivity_times_mean_free_path_along_best_axis_1e-16_ohm_m2": 12.7, "resistivity_times_mean_free_path_along_worst_axis_1e-16_ohm_m2": 13.0}, "structure": {"cell": {"a": 4.624, "c": 23.463}, "sites": [["Mg", "6c", 0, 0, 0.1223], ["Mg", "6c", 0, 0, 0.3768], ["Au", "3a", 0, 0, 0], ["Au", "6c", 0, 0, 0.2595], ["As", "3b", 0, 0, 0.5]], "relaxed_in": "r²SCAN", "starting_structure": "a calculated one from the Alexandria database"}, "ground_state": {"method": "r²SCAN", "program": "dft", "energy_above_hull_meV_per_atom": 116, "magnetic_order": "none"}, "notes_on_the_results": {"notes": ["The plasma frequency is 6.24 eV in the ab plane and 6.10 along c, with a root mean square of 6.19. On their own k-mesh, these sums have 0.28 states per eV and atom at the Fermi level.", "The resistivity times λ is 13.0 × 10⁻¹⁶ Ω m² in the ab plane and 12.7 along c, with a harmonic mean of 12.9."]}, "run_times": {"this_property": ["r²SCAN single point with band energies, 2 runs (8 atoms, 338 k-points): 11 s (bands at 58 k-points) and 16 s (bands at 144 k-points) on 4 vCPUs.", "r²SCAN single point with band energies, 3 runs (8 atoms, 338 k-points): from 9 s (bands at 396 k-points) to 24 s (bands at 320 k-points) on 16 vCPUs (AMD EPYC), summing to 47 s.", "BoltzTraP2, band interpolation and Boltzmann transport, 3 runs (8 atoms, 4 bands): from 8 s (144 irreducible k-points) to 9 s (58 irreducible k-points) on 4 vCPUs (AMD EPYC), summing to 25 s.", "Together these used 16 vCPU-minutes."]}}